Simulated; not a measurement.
{"formula": "CaIrGa4", "space_group": "Pmma", "property": "relaxed structure and formation energy", "method": {"name": "r²SCAN", "program": "dft", "known_error": "On alloys and other crystals with few anions or none in our tests, it missed measured formation enthalpies by 0.05 eV per atom and volumes by 1.5% on average. Its competing phases and elements may have used any of our builds. Put on one zero, their energies agreed within 0.13 meV per atom in nine of ten, but about one magnetic run in fifty ended in another state."}, "notes": ["A learned potential took the relaxation's first steps, and DFT finished it. No distortion of lower symmetry was looked for, except any that an order of spins or orbitals brings, so the crystal may be unstable against one.", "The values with spin–orbit coupling rest on a further run, with no atom moved. All the others leave it out.", "The hull is built from a list of measured and predicted phases of these elements, in the same method. Most of those were relaxed by a learned potential and then loosely by DFT, which in a few left the potential's cell as it was.", "In our tests the cohesive energies of 22 transition metals missed by 0.4 eV per atom on average, and a compound carries its elements' errors in proportion.", "The states at the Fermi level are averaged over about 0.1 eV.", "A label such as Ga1 counts that element's sites, in the structure's order.", "The formation energy is relative to fcc Ca, fcc Ir and α-Ga.", "Our list of phases has no other structure of this formula, so none was compared."], "values": {"formation_energy_eV_per_atom": -0.554, "energy_above_hull_meV_per_atom": 42, "cohesive_energy_eV_per_atom": 3.98, "band_gap_eV": 0.0, "states_at_fermi_level_per_eV_per_atom": 0.21, "unenhanced_sommerfeld_coefficient_mJ_per_K2_per_mol_of_atoms": 0.49, "density_g_per_cm3": 7.75, "volume_Å3_per_atom": 18.26, "magnetic_order": "none", "formation_energy_with_spin_orbit_eV_per_atom": -0.548, "band_gap_with_spin_orbit_eV": 0.0, "states_at_fermi_level_with_spin_orbit_per_eV_per_atom": 0.22, "dimensions_of_bonding": 3, "is_polar": false, "nearest_neighbours_Å": {"Ir–Ga": 2.38, "Ca–Ir": 2.96}, "neighbours": {"Ca": "1 Ir at 2.96 Å and 12 Ga at 3.01 to 3.31 Å", "Ir": "8 Ga (2 at 2.38, 4 at 2.63 and 2 at 2.66 Å) and 1 Ca at 2.96 Å", "Ga1": "2 Ir at 2.38 Å (180° apart), 8 Ga (4 at 2.84 and 4 at 3.00 Å) and 2 Ca at 3.31 Å [distorted cuboctahedron]", "Ga2": "2 Ir at 2.66 Å, 8 Ga (4 at 2.84, 2 at 2.99 and 2 at 3.04 Å) and 2 Ca at 3.01 Å [distorted cuboctahedron]", "Ga3": "2 Ir at 2.63 Å, 6 Ga at 2.77 to 3.04 Å and 4 Ca (2 at 3.21 and 2 at 3.26 Å)"}, "lowest_mixture_of_other_formulas": [{"formula": "Ca2Ir3Ga9", "space_group": "Cmcm", "share_of_atoms": 0.778, "formation_energy_eV_per_atom": -0.627, "structure_is_by_analogy": true}, {"formula": "CaGa4", "space_group": "I4/mmm", "share_of_atoms": 0.139, "formation_energy_eV_per_atom": -0.422, "structure_is_from": "the Materials Project"}, {"formula": "CaGa2", "space_group": "P6_3/mmc", "share_of_atoms": 0.083, "formation_energy_eV_per_atom": -0.601, "structure_is_from": "the Materials Project"}], "energy_above_that_mixture_meV_per_atom": 42}, "structure": {"cell": {"a": 7.877, "b": 4.002, "c": 6.952}, "sites": [["Ca", "2e", 0.25, 0, 0.382], ["Ir", "2e", 0.25, 0, 0.808], ["Ga", "2a", 0, 0, 0], ["Ga", "2f", 0.25, 0.5, 0.0594], ["Ga", "4j", 0.0631, 0.5, 0.6856]], "relaxed_in": "r²SCAN", "before_relaxation": {"source": "a calculated one from the Alexandria database", "space_group": "Pmma", "cell": {"a": 7.978, "b": 4.019, "c": 7.028}, "sites": [["Ca", "2e", 0.25, 0, 0.383], ["Ir", "2e", 0.25, 0, 0.8077], ["Ga", "2a", 0, 0, 0], ["Ga", "2f", 0.25, 0.5, 0.0611], ["Ga", "4j", 0.0621, 0.5, 0.6848]]}}, "notes_on_the_results": {"notes": ["The relaxed crystal is itself among the listed phases, one built by analogy with a form of CaIrIn₄.", "No moments survive from a start with parallel spins."]}, "run_times": {"relaxation_and_ground_state": ["The learned potential PET-MAD, first guess at the structure, which DFT may not use (12 atoms): 11 s on 4 vCPUs (AMD EPYC).", "r²SCAN single point, 4 runs (12 atoms): from 12 s (54 k-points, spin-polarised) to 27 s (160 k-points, spin-polarised, light settings) on 4 vCPUs (AMD EPYC), summing to 80 s.", "r²SCAN relaxation, 2 runs (12 atoms): 14 s (168 k-points, 7 steps) and 16 s (400 k-points, 4 steps) on 16 vCPUs (AMD EPYC).", "r²SCAN single point with band energies (12 atoms, 224 k-points, bands at 198 k-points): 17 s on 16 vCPUs (AMD EPYC).", "r²SCAN single point with density of states (12 atoms, 108 k-points, 864-point k-mesh for the density of states): 10 s on 16 vCPUs (AMD EPYC).", "r²SCAN+SOC single point with density of states (12 atoms, 108 k-points, 864-point k-mesh for the density of states): 33 s on 16 vCPUs (AMD EPYC).", "Together these used 30 vCPU-minutes."]}}